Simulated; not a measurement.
{"formula": "HfNiRhCu", "space_group": "Pmmm", "property": "plasma frequency and Fermi velocity", "method": {"name": "r²SCAN", "program": "The DFT code and BoltzTraP2 26.3.1", "known_error": "In our tests on 28 metals, its plasma frequencies missed the measured ones by 13% in the median and were mostly too high, most of all in the magnets Fe and FeSn, at 1.7 and 2.6 times the measured."}, "notes": ["BoltzTraP2 interpolated the bands from 581 irreducible k-points. The sums over the Fermi surface are at 300 K, without spin–orbit coupling. The plasma frequency is Drude's, unscreened. All electrons are taken to have one mean free path λ, which isn't calculated. Correlations that make electrons heavier are left out."], "structure": {"cell": {"a": 3.6, "b": 3.882, "c": 3.951}, "sites": [["Hf", "1a", 0, 0, 0], ["Ni", "1d", 0.5, 0, 0.5], ["Rh", "1f", 0.5, 0.5, 0], ["Cu", "1g", 0, 0.5, 0.5]], "relaxed_in": "r²SCAN", "starting_structure": "a calculated one from the Alexandria database"}, "values": {"plasma_frequency_eV": 2.77, "rms_fermi_velocity_1e5_m_per_s": 4.12, "resistivity_times_mean_free_path_1e-16_ohm_m2": 35.1, "lowest_plasma_frequency_eV": 2.56, "highest_plasma_frequency_eV": 2.99, "resistivity_times_mean_free_path_along_best_axis_1e-16_ohm_m2": 31.3, "resistivity_times_mean_free_path_along_worst_axis_1e-16_ohm_m2": 41.2}, "ground_state": {"method": "r²SCAN", "program": "dft", "energy_above_hull_meV_per_atom": 8, "magnetic_order": "none"}, "notes_on_the_results": {"notes": ["The plasma frequency is 2.99 eV along b, 2.73 along c and 2.56 along a, with a root mean square of 2.77. On their own k-mesh, these sums have 0.24 states per eV and atom at the Fermi level.", "The resistivity times λ is 31.3 × 10⁻¹⁶ Ω m² along b, 34.3 along a and 41.2 along c, with a harmonic mean of 35.1."]}, "run_times": {"this_property": ["r²SCAN single point with band energies, 3 runs (4 atoms, 784 k-points): from 11 s (bands at 225 k-points) to 21 s (bands at 320 k-points) on 4 vCPUs (AMD EPYC), summing to 47 s.", "BoltzTraP2, band interpolation and Boltzmann transport, 2 runs (4 atoms, 4 bands): 8 s (581 irreducible k-points) and 9 s (225 irreducible k-points) on 4 vCPUs (AMD EPYC).", "Together these used 4.3 vCPU-minutes."]}}